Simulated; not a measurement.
{"formula": "Rb2LiFeMo3O12", "space_group": "Pnma", "property": "relaxed structure and formation energy", "method": {"name": "r²SCAN+U (U = 2.5 eV on Fe and 2.7 eV on Mo)", "program": "dft", "known_error": "On oxides and halides with a U in our tests, it missed measured formation enthalpies by 0.03 eV per atom and volumes by 1% on average. Its competing phases and elements may have used any of our builds. Put on one zero, their energies agreed within 0.13 meV per atom in nine of ten, but about one magnetic run in fifty ended in another state."}, "notes": ["The hull is built from a list of measured and predicted phases of these elements, in the same method. Most of those were relaxed by a learned potential and then loosely by DFT, which in a few left the potential's cell as it was.", "The energies of the metals with a U, and of O₂, F₂ and Cl₂, each have a shift that is fitted to measured formation enthalpies.", "A label such as Rb1 counts that element's sites, in the structure's order.", "The formation energy is relative to bcc Rb, bcc Li, Fe's fitted energy, Mo's fitted energy and O₂'s fitted energy.", "Our list of phases has no other structure of this formula, so none was compared.", "Its gap is called direct or indirect in the zone of the magnetic cell, which is twice as large as the crystal's primitive cell and folds its bands.", "In our tests on oxides, the gap in r²SCAN with a U missed measured ones by 0.5 eV on average, and was about as often too wide as too narrow.", "r²SCAN+U can choose the wrong magnetic order, or give one to a crystal that really has none."], "structure": {"cell": {"a": 24.42, "b": 5.853, "c": 8.508}, "sites": [["Rb", "4c", 0.082, 0.25, 0.0541], ["Rb", "4c", 0.2894, 0.25, 0.8674], ["Li", "4c", 0.2079, 0.25, 0.1783], ["Fe", "4c", 0.4415, 0.25, 0.1971], ["Mo", "4c", 0.1397, 0.25, 0.5516], ["Mo", "4c", 0.3216, 0.25, 0.4339], ["Mo", "4c", 0.4794, 0.25, 0.7978], ["O", "4c", 0.1577, 0.25, 0.3509], ["O", "4c", 0.1989, 0.25, 0.6611], ["O", "4c", 0.2789, 0.25, 0.2692], ["O", "4c", 0.3935, 0.25, 0.3818], ["O", "4c", 0.4107, 0.25, 0.7528], ["O", "4c", 0.4897, 0.25, 0.0032], ["O", "8d", 0.0094, 0.501, 0.7897], ["O", "8d", 0.1022, 0.5035, 0.5976], ["O", "8d", 0.1917, 0.505, 0.0471]], "relaxed_in": "r²SCAN+U (U = 2.5 eV on Fe and 2.7 eV on Mo)", "before_relaxation": {"source": "a calculated one from the Materials Project", "space_group": "Pnma", "cell": {"a": 25.016, "b": 5.951, "c": 8.682}, "sites": [["Rb", "4c", 0.0812, 0.25, 0.0486], ["Rb", "4c", 0.2896, 0.25, 0.8761], ["Li", "4c", 0.2078, 0.25, 0.186], ["Fe", "4c", 0.4412, 0.25, 0.1985], ["Mo", "4c", 0.1391, 0.25, 0.5619], ["Mo", "4c", 0.3222, 0.25, 0.4387], ["Mo", "4c", 0.4799, 0.25, 0.7987], ["O", "4c", 0.1611, 0.25, 0.3653], ["O", "4c", 0.1958, 0.25, 0.6801], ["O", "4c", 0.2792, 0.25, 0.276], ["O", "4c", 0.3933, 0.25, 0.3822], ["O", "4c", 0.4119, 0.25, 0.7519], ["O", "4c", 0.4878, 0.25, 0.0037], ["O", "8d", 0.0097, 0.5025, 0.7877], ["O", "8d", 0.1016, 0.5046, 0.602], ["O", "8d", 0.1914, 0.5065, 0.0532]]}}, "values": {"formation_energy_eV_per_atom": -2.073, "energy_above_hull_meV_per_atom": 1, "band_gap_eV": 2.98, "gap_is_direct": true, "least_direct_gap_eV": 2.98, "density_g_per_cm3": 3.9, "volume_Å3_per_atom": 16.0, "magnetic_order": "antiferromagnetic", "kind_of_order_is_decided_in_this_method": true, "net_moment_μB_per_formula_unit": 0.0, "dimensions_of_bonding": 3, "is_polar": false, "nearest_neighbours_Å": {"Mo–O": 1.72, "Li–O": 1.9, "Fe–O": 1.96, "Rb–O": 2.82}, "neighbours": {"Rb1": "11 O at 2.98 to 3.38 Å and 1 Li at 3.25 Å", "Rb2": "13 O at 2.82 to 3.60 Å and 3 Li (1 at 3.31 and 2 at 3.34 Å) [2 more O at 3.86 Å]", "Li": "4 O (1 at 1.90 and 3 at 1.91 Å) [LiO₄ tetrahedron, angles 103 to 115°]", "Fe": "6 O at 1.96 to 2.05 Å [FeO₆ octahedron]", "Mo1, Mo2 and Mo3": "4 O at 1.72 to 1.81 Å [MoO₄ tetrahedron]", "O1, O3 and O9": "1 Mo at 1.75 to 1.76 Å, 1 Li at 1.90 to 1.91 Å and 3 Rb at 3.07 to 3.47 Å", "O2": "1 Mo at 1.72 Å and 1 Rb at 2.82 Å", "O4 and O7": "1 Mo at 1.80 to 1.81 Å, 1 Fe at 1.96 to 2.05 Å (Mo–O–Fe 131 to 141°) and 2 Rb at 2.98 to 3.33 Å", "O5": "1 Mo at 1.72 Å and 3 Rb (1 at 3.12 and 2 at 3.38 Å)", "O6": "1 Mo at 1.77 Å and 1 Fe at 2.03 Å (Mo–O–Fe 136°)", "O8": "1 Mo at 1.79 Å, 1 Fe at 1.98 Å (Mo–O–Fe 167°) and 1 Rb at 3.60 Å"}, "shortest_distances_of_other_pairs_Å": {"Fe–Mo": 3.51, "Li–Mo": 3.53, "Rb–Mo": 3.74}, "lowest_mixture_of_other_formulas": [{"formula": "Rb3FeMo4O15", "space_group": "P2_1/c", "share_of_atoms": 0.726, "formation_energy_eV_per_atom": -2.052}, {"formula": "Li2MoO4", "space_group": "R-3", "share_of_atoms": 0.147, "formation_energy_eV_per_atom": -2.242, "structure_is_from": "the Materials Project"}, {"formula": "RbLiMoO4", "space_group": "Cc", "share_of_atoms": 0.074, "formation_energy_eV_per_atom": -2.23, "structure_is_from": "the Materials Project"}, {"formula": "Fe2O3", "space_group": "R-3c", "share_of_atoms": 0.053, "formation_energy_eV_per_atom": -1.703, "structure_is_from": "the Materials Project"}], "energy_above_that_mixture_meV_per_atom": 1}, "notes_on_the_results": {"notes": ["DFT reaches this structure both by itself and after a learned potential has taken the relaxation's first steps. No distortion of lower symmetry was looked for, except any that an order of spins or orbitals brings, so the crystal may be unstable against one.", "Through its 4 O, Li shares corners with 4 Mo. Through its 6 O, Fe shares corners with 6 Mo. Through its 4 O, Mo1 shares corners with 1 Li and 2 Fe. Through its 4 O, Mo2 shares corners with 3 Li and 1 Fe. Through its 4 O, Mo3 shares corners with 3 Fe. That count leaves out Rb.", "The relaxed crystal is itself among the listed phases, one from the Materials Project, and the Materials Project or the COD lists a sample in its space group.", "Occupations of the d shells' natural orbitals, out of 1 for each spin, with U = 2.5 eV on Fe and 2.7 eV on Mo: Fe, majority 0.99 × 4, 0.98 and minority 0.24, 0.22, 0.09 × 2, 0.08; Mo1, 0.41 × 2, 0.40 × 2, 0.38 in both spins; Mo2, majority 0.41, 0.40 × 3, 0.39 and minority 0.41, 0.40 × 3, 0.38; Mo3, 0.41 × 2, 0.40, 0.39, 0.38 in both spins."]}, "run_times": {"relaxation_and_ground_state": ["The learned potential PET-OMat, first guess at the structure, which DFT may not use (76 atoms): 22 s on 4 vCPUs (AMD EPYC).", "r²SCAN+U single point, 17 runs: from 21 s (76 atoms, 12 k-points, spin-polarised, light settings) to 4.7 min (152 atoms, 24 k-points, spin-polarised) on 16 vCPUs, summing to 26 min.", "r²SCAN+U relaxation, 2 runs (76 atoms, spin-polarised): 71 s (8 k-points, 8 steps) and 75 s (12 k-points, 7 steps) on 16 vCPUs (Intel Xeon).", "r²SCAN+U single point with band energies, 2 runs (152 atoms, 24 k-points, spin-polarised): 15 min (bands at 35 k-points) and 15 min (bands at 37 k-points) on 16 vCPUs (Intel Xeon).", "Together these used 16 vCPU-hours."]}}